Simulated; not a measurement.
{"formula": "La2CuTiS5", "space_group": "Cmc2_1", "property": "refractive index and optical absorption", "method": {"name": "r²SCAN by independent particles, moved to HSE06's gap, without excitons, local fields, phonons or spin–orbit coupling", "program": "dft", "known_error": "We have no test on magnets, and in our tests on 54 other crystals with direct gaps over 1.2 eV, it missed the refractive index measured below the gap by 3% on average."}, "notes": ["In a magnet one shift for all transitions is crude, and those within an ion's own shell, which colour many such crystals, are missing. r²SCAN misplaces the f levels of La, so the transitions from or to them are unreliable.", "HSE06 can hold up moments and open a false gap in a compound that is really a metal, as many with one d electron or a mixed valence are.", "The onsets share the error of HSE06's gap. In our tests on 44 magnetic insulators of 3d metals, HSE06 missed the measured gap, mostly an edge of absorption, by 0.7 eV on average, and was usually too wide.", "The remaining notes are on the crystal's structure and ground state.", "r²SCAN can choose the wrong magnetic order, or give one to a crystal that really has none."], "caution": "The crystal's structure or ground state is in some doubt; see the notes after the results.", "structure": {"cell": {"a": 3.908, "b": 16.566, "c": 11.48}, "sites": [["La", "4a", 0, 0.1168, 0], ["La", "4a", 0, 0.128, 0.3845], ["Cu", "4a", 0, 0.434, 0.2494], ["Ti", "4a", 0, 0.1914, 0.6823], ["S", "4a", 0, 0.0513, 0.6478], ["S", "4a", 0, 0.2922, 0.036], ["S", "4a", 0, 0.3055, 0.3294], ["S", "4a", 0, 0.3474, 0.6887], ["S", "4a", 0, 0.4983, 0.9208]], "relaxed_in": "r²SCAN", "starting_structure": "a calculated one from the Alexandria database"}, "values": {"refractive_index_at_long_wavelengths": 2.96, "electronic_permittivity": 8.74, "refractive_index_at_589_nm": 3.43, "refractive_index_at_589_nm_by_polarisation": {"along a": 3.44, "along b": 3.62, "along c": 3.25}, "birefringence_at_long_wavelengths": 0.063, "birefringence_at_589_nm": 0.379, "abbe_number": null, "onset_of_direct_absorption_at_1_per_μm_eV": 1.58, "onset_above_band_gap_eV": 0.21, "onset_of_direct_absorption_at_10_per_μm_eV": 1.92, "direct_absorption_at_589_nm_per_μm": 7.5, "efficiency_of_an_ideal_solar_cell_0.5_μm_thick_by_direct_absorption_percent": 26.5}, "ground_state": {"method": "r²SCAN", "program": "dft", "energy_above_hull_meV_per_atom": 14, "magnetic_order": "antiferromagnetic"}, "notes_on_the_results": {"notes": ["Every transition is moved up by 0.62 eV, which makes the least direct gap 1.51 eV, as in HSE06. The band gap in HSE06 is 1.38 eV, and without phonons nothing is absorbed between the two.", "The transition across r²SCAN's least direct gap is weak: its Kane energy 2|p|²/m is 0.04 eV, as a mean over polarisations (0.00 along a, 0.00 along b and 0.12 along c). The first transition at that point whose mean Kane energy is 1 eV or more lies 1.82 eV higher.", "Some polarisation reaches 1 per μm at 1.51 eV, and at 1.60 eV all of them do, a spread of 0.09 eV. By axis, it is first reached at 1.60 eV along a, 1.59 eV along b and 1.51 eV along c.", "Up to 9 eV, the mean ε₂, smoothed, has peaks of 7.1 at 2.8 eV and 9.0 at 6.7 eV.", "Light of 589 nm lies above the direct gap, so the index there is the real part of a complex one, which we haven't tested and which can change fast with the wavelength. The mean index doesn't rise from 656 nm to 486, where it is 3.45 and 3.33, so it has no Abbe number.", "Sunlight (AM1.5G) offers 33.8 mA/cm² above the band gap of 1.38 eV, of which a film 500 nm thick on a mirror, with no reflection at its front, absorbs 26.8 by direct transitions. With only the radiative loss of a perfect absorber with that gap, a film's efficiency would be 26.5%.", "The remaining notes are on the crystal's structure and ground state.", "Without a U, the gap in r²SCAN of a compound with moments on an open d shell can be several times too narrow."]}, "run_times": {"this_property": ["HSE06 single point with band energies (36 atoms, 12 k-points, bands at 10 k-points, spin-polarised): 4.2 min on 32 vCPUs (AMD EPYC).", "r²SCAN single point with independent-particle optics, 2 runs (36 atoms, 60 k-points, spin-polarised): 3.9 min (1 k-point for the optics, 167 empty bands) and 4.5 h (257 empty bands) on 16 vCPUs.", "Together these used 76 vCPU-hours."]}}